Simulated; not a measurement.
{"material": "amorphous SiO₂/largely crystalline HfO₂ with an oxide layer of 75% Ba and 25% Ca", "family": "dipole layers between amorphous silica and largely crystalline hafnia", "design": {"dopant": "Ca", "codopant": "Ba", "share": 75}, "added_cations_1e14_per_cm2": {"Ba": 5.44, "Ca": 1.81}, "method": "Learned potentials made this structure. NEP89 quenched the two films, and PET-MAD relaxed them, and then, with every mass set to 25 u, melted the middle of the stack at 5000 K, held it at 3200 K for 4.5 ps, cooled it to 1400 K in 9 ps and then to 100 K, and relaxed it. r²SCAN at 500 eV (PAW, Γ point, dipole correction) then relaxed it for up to 12 steps, towards 0.12 eV/Å. Atoms tagged 0 stayed where the potentials put them, and those tagged 2 moved as one body. The undoped stacks' and crystalline oxides' values were calculated beforehand in the DFT code, with the same PAW files. A threshold shift is the vacuum step of a blank, which is the same stack with a layer of HfO₂, less this stack's.", "check_against_measurements": "This method missed its check: for six elements, differences between mean shifts were 0.32 V off, where 0.25 was allowed and predicting no change gives 0.44. That supports a large change's direction, and not its size. The other quantities are unchecked. No measured shift was compared for Ba. No measured shift was compared for Ca.", "limits": "There is no silicon channel, gate metal or fixed charge, and the layer was put at the interface by hand. The potentials have no explicit long-range electrostatics. PET-MAD's energies favour large dipoles more than r²SCAN's do, so it probably exaggerates differences between layers. The slab's free faces can set its gap. The melt's height is fixed by an assumed volume for each oxide, which the added thickness mostly repeats.", "note": "This is one small glass. Its step scatters from glass to glass by 0.6 to 1.2 V, depending on the layer, so only the mean of many is a prediction. A state's shares are as the DFT code divides it among the atoms, and another division would give other shares.", "zero_of_the_shifts": "The blank only adds HfO₂ to HfO₂, which should shift nothing, yet its vacuum step lies 0.26 ± 0.05 V from that of the stack with no layer, for an unknown cause. So the zero of these shifts is unsure by about that much, and those from the blank were mostly more negative than the measured ones.", "threshold_shift_of_all_cells_V": {"mean": -1.33, "standard_error": 0.085, "cells": 128, "mean_from_the_stack_with_no_layer": -1.065}, "r2SCAN": {"vacuum_step_hafnia_less_silica_eV": -1.242, "slab_gap_eV": 3.892, "highest_filled_state_shares": {"O": 0.94, "Si": 0.04, "Hf": 0.0, "Ca": 0.0, "Ba": 0.02}, "lowest_empty_state_shares": {"O": 0.5, "Si": 0.02, "Hf": 0.13, "Ca": 0.02, "Ba": 0.32}, "threshold_shift_V": 0.216, "largest_force_left_eV_per_angstrom": 0.166, "dopants": {"Ba": {"effective_coordination_number": 5.67, "oxygen_bond_angstrom": 2.723, "share_of_its_oxygens_on_Si": 0.58, "share_of_its_oxygens_on_Hf": 0.52}, "Ca": {"effective_coordination_number": 4.22, "oxygen_bond_angstrom": 2.333, "share_of_its_oxygens_on_Si": 0.78, "share_of_its_oxygens_on_Hf": 0.33}}, "Si_O_Si_bridges": 42, "oxygens_on_one_Si": 12, "O_O_bonds": 0}, "structure_from_the_learned_potentials": {"cell_angstrom": [10.5, 10.5, 29.0], "elements": "O Si O Si O O O O O O Si O Si O O O O Si O Si O O O Si O O Si O O O O Si Si Si O O Si O Si O O O O O O O Si Si Si O Si O Si Si O Si O O O O Si O Si Si O O O O O O Si O O Hf O O O O O O O Hf O O Hf O O Hf Hf Hf Hf O O O O O Hf O O O O O Hf O Hf Hf Hf O Hf O Hf Hf O O O Hf O Hf Hf O O O O Hf O O O O O O Hf O O Hf O O Hf O O Hf Hf O O O Ca O O Ba O O Ba Ca Ba Ba O O O Ba O Ba", "tags": "1000110001011011010110111001100111110001110011100010011110000100000001001121121222111222111222112121122121211221121121122122122221122211211222111111111111111111", "positions_angstrom": [[1.17, 3.853, 9.246], [8.499, 0.38, 6.252], [6.005, 5.307, 7.844], [9.253, 5.872, 6.787], [6.63, 3.432, 10.014], [4.61, 4.422, 12.423], [2.183, 1.842, 8.033], [8.112, 10.235, 7.695], [0.698, 2.908, 6.112], [6.051, 9.412, 9.536], [9.8, 2.844, 6.96], [0.154, 6.187, 10.123], [0.988, 2.251, 9.066], [5.594, 0.103, 7.226], [2.323, 5.028, 11.254], [6.061, 0.995, 11.388], [1.512, 9.627, 7.701], [5.792, 9.878, 11.071], [10.091, 1.973, 8.296], [9.097, 6.698, 9.706], [4.411, 4.404, 9.661], [7.318, 10.379, 5.24], [7.132, 1.211, 9.163], [3.98, 5.096, 11.079], [4.317, 9.41, 11.515], [7.854, 5.862, 5.955], [1.434, 7.113, 5.938], [9.32, 9.903, 12.417], [4.282, 6.71, 11.104], [1.994, 0.681, 5.672], [9.397, 4.352, 7.326], [8.437, 8.685, 11.949], [10.171, 2.311, 11.685], [1.647, 8.838, 15.313], [2.796, 7.738, 15.217], [6.839, 9.134, 12.022], [5.011, 2.874, 6.037], [5.503, 6.865, 5.737], [4.252, 7.87, 5.745], [8.053, 5.684, 10.275], [2.177, 8.057, 12.18], [0.72, 1.614, 10.561], [9.069, 6.907, 8.05], [4.816, 9.271, 5.029], [8.908, 8.15, 10.475], [0.464, 8.391, 14.241], [5.154, 3.926, 14.009], [2.5, 8.381, 8.093], [2.096, 2.129, 6.428], [8.59, 2.023, 6.23], [3.364, 8.081, 11.147], [5.71, 4.23, 5.456], [5.738, 3.947, 8.721], [0.881, 4.814, 10.501], [10.456, 3.959, 11.582], [7.124, 1.975, 10.539], [0.731, 8.714, 16.682], [1.685, 7.072, 7.557], [0.053, 6.23, 5.819], [9.991, 10.393, 5.946], [1.025, 9.971, 6.171], [6.35, 2.844, 13.779], [6.66, 10.376, 8.408], [6.28, 5.552, 6.243], [3.852, 8.416, 7.212], [5.303, 1.534, 5.155], [3.381, 3.003, 6.003], [5.571, 2.79, 7.582], [1.128, 8.597, 5.343], [8.55, 2.187, 11.306], [5.718, 0.02, 5.603], [2.946, 6.941, 5.252], [8.126, 7.363, 16.589], [4.713, 9.778, 18.266], [6.429, 9.263, 22.151], [6.749, 0.22, 18.188], [6.085, 5.73, 18.132], [6.426, 4.016, 22.153], [8.457, 7.844, 19.307], [8.179, 3.69, 23.964], [8.179, 8.941, 23.964], [4.677, 5.13, 22.446], [1.026, 7.792, 19.726], [1.212, 0.052, 20.303], [9.836, 1.192, 19.832], [9.927, 9.264, 22.148], [1.185, 1.248, 23.911], [8.177, 10.379, 22.438], [1.283, 9.331, 18.496], [4.692, 4.373, 18.637], [9.889, 6.42, 19.844], [9.931, 1.289, 21.957], [4.679, 1.248, 23.91], [2.925, 4.017, 22.153], [4.752, 7.78, 20.171], [0.92, 2.56, 19.669], [4.679, 10.378, 22.439], [5.919, 2.887, 18.592], [1.176, 3.688, 23.971], [8.341, 9.76, 15.739], [8.111, 5.51, 20.329], [6.428, 6.54, 21.961], [2.927, 7.794, 23.543], [8.48, 2.444, 19.23], [2.927, 2.541, 23.538], [6.538, 6.929, 19.73], [9.928, 2.543, 23.539], [3.133, 8.379, 18.327], [1.334, 4.113, 18.374], [1.173, 8.941, 23.965], [1.178, 5.128, 22.446], [8.055, 9.156, 17.689], [2.625, 0.375, 18.166], [2.93, 1.294, 21.951], [8.194, 0.116, 20.413], [9.184, 7.708, 14.919], [4.674, 3.688, 23.967], [2.97, 6.857, 19.813], [2.706, 1.476, 19.841], [9.931, 4.013, 22.152], [8.171, 1.251, 23.908], [1.258, 5.327, 20.325], [1.184, 6.5, 23.915], [1.176, 10.38, 22.438], [4.684, 10.378, 16.42], [2.932, 6.544, 21.959], [2.926, 9.268, 22.156], [9.927, 6.54, 21.961], [8.18, 6.5, 23.916], [9.667, 5.819, 14.823], [6.747, 1.48, 19.705], [6.426, 1.29, 21.952], [4.679, 8.937, 23.964], [6.429, 7.792, 23.543], [4.576, 5.213, 20.357], [1.059, 3.065, 16.735], [9.928, 7.796, 23.54], [6.17, 8.348, 18.123], [10.211, 5.32, 18.212], [6.426, 2.542, 23.536], [8.18, 5.13, 22.443], [4.678, 6.497, 23.92], [3.206, 2.958, 18.577], [4.649, 0.513, 20.012], [0.987, 9.986, 12.576], [8.343, 7.52, 13.11], [0.068, 1.772, 13.108], [7.844, 4.95, 12.576], [2.821, 8.386, 9.643], [2.96, 5.535, 18.178], [10.178, 1.146, 15.565], [3.07, 1.704, 16.227], [6.288, 0.43, 14.384], [1.64, 5.817, 13.912], [3.925, 3.365, 14.894], [1.914, 10.416, 14.978], [5.868, 5.259, 14.621], [8.182, 4.739, 16.84], [9.876, 10.341, 18.276], [5.054, 7.134, 16.055]]}, "structure_after_r2SCAN": {"cell_angstrom": [10.5, 10.5, 29.0], "elements": "O Si O Si O O O O O O Si O Si O O O O Si O Si O O O Si O O Si O O O O Si Si Si O O Si O Si O O O O O O O Si Si Si O Si O Si Si O Si O O O O Si O Si Si O O O O O O Si O O Hf O O O O O O O Hf O O Hf O O Hf Hf Hf Hf O O O O O Hf O O O O O Hf O Hf Hf Hf O Hf O Hf Hf O O O Hf O Hf Hf O O O O Hf O O O O O O Hf O O Hf O O Hf O O Hf Hf O O O Ca O O Ba O O Ba Ca Ba Ba O O O Ba O Ba", "tags": "1000110001011011010110111001100111110001110011100010011110000100000001001121121222111222111222112121122121211221121121122122122221122211211222111111111111111111", "positions_angstrom": [[1.195, 3.845, 9.241], [8.499, 0.38, 6.252], [6.005, 5.307, 7.844], [9.253, 5.872, 6.787], [6.628, 3.459, 10.008], [4.726, 4.493, 12.251], [2.183, 1.842, 8.033], [8.112, 10.235, 7.695], [0.698, 2.908, 6.112], [6.111, 9.407, 9.554], [9.8, 2.844, 6.96], [0.198, 6.177, 10.092], [0.993, 2.251, 9.061], [5.594, 0.103, 7.226], [2.377, 5.036, 11.233], [6.123, 0.994, 11.392], [1.512, 9.627, 7.701], [5.856, 9.876, 11.091], [10.091, 1.973, 8.296], [9.137, 6.669, 9.696], [4.369, 4.381, 9.565], [7.318, 10.379, 5.24], [7.099, 1.24, 9.134], [4.016, 5.133, 10.962], [4.392, 9.387, 11.501], [7.854, 5.862, 5.955], [1.434, 7.113, 5.938], [9.44, 9.868, 12.397], [4.33, 6.734, 10.93], [1.994, 0.681, 5.672], [9.397, 4.352, 7.326], [8.526, 8.658, 11.94], [10.175, 2.314, 11.651], [2.38, 9.044, 14.951], [3.476, 7.894, 14.85], [6.948, 9.158, 12.024], [5.011, 2.874, 6.037], [5.503, 6.865, 5.737], [4.252, 7.87, 5.745], [8.115, 5.651, 10.293], [2.223, 8.044, 12.067], [0.737, 1.591, 10.559], [9.069, 6.907, 8.05], [4.816, 9.271, 5.029], [8.958, 8.117, 10.475], [0.991, 8.58, 14.185], [5.384, 4.105, 13.77], [2.5, 8.381, 8.093], [2.096, 2.129, 6.428], [8.59, 2.023, 6.23], [3.433, 8.095, 11.082], [5.71, 4.23, 5.456], [5.738, 3.947, 8.721], [0.936, 4.821, 10.498], [10.514, 3.931, 11.547], [7.119, 2.006, 10.509], [1.762, 9.184, 16.456], [1.685, 7.072, 7.557], [0.053, 6.23, 5.819], [9.991, 10.393, 5.946], [1.025, 9.971, 6.171], [6.565, 3.017, 13.556], [6.66, 10.376, 8.408], [6.28, 5.552, 6.243], [3.852, 8.416, 7.212], [5.303, 1.534, 5.155], [3.381, 3.003, 6.003], [5.571, 2.79, 7.582], [1.128, 8.597, 5.343], [8.568, 2.163, 11.26], [5.718, 0.02, 5.603], [2.946, 6.941, 5.252], [9.135, 7.592, 16.595], [5.692, 10.186, 17.909], [7.403, 9.604, 21.847], [7.664, 0.609, 17.868], [6.991, 6.113, 17.814], [7.4, 4.357, 21.848], [9.386, 8.228, 19.183], [9.153, 4.031, 23.659], [9.152, 9.283, 23.66], [5.65, 5.472, 22.142], [2.013, 8.14, 19.465], [2.203, 0.418, 20.004], [10.809, 1.542, 19.542], [10.901, 9.606, 21.844], [2.159, 1.589, 23.607], [9.151, 10.72, 22.134], [2.308, 9.681, 18.254], [5.628, 4.739, 18.287], [10.854, 6.812, 19.563], [10.904, 1.631, 21.652], [5.653, 1.589, 23.606], [3.899, 4.358, 21.849], [5.701, 8.053, 19.956], [1.884, 2.91, 19.398], [5.653, 10.719, 22.134], [6.918, 3.289, 18.295], [2.15, 4.029, 23.667], [9.191, 9.943, 15.576], [9.093, 5.81, 19.985], [7.402, 6.882, 21.657], [3.901, 8.135, 23.238], [9.463, 2.767, 18.851], [3.901, 2.882, 23.234], [7.464, 7.253, 19.446], [10.902, 2.885, 23.235], [4.146, 8.74, 18.082], [2.29, 4.466, 18.105], [2.147, 9.282, 23.661], [2.152, 5.47, 22.141], [8.983, 9.459, 17.522], [3.62, 0.748, 17.84], [3.904, 1.635, 21.646], [9.139, 0.493, 20.1], [9.752, 7.825, 14.752], [5.647, 4.029, 23.662], [3.934, 7.185, 19.527], [3.683, 1.847, 19.535], [10.905, 4.354, 21.848], [9.144, 1.592, 23.604], [2.229, 5.665, 20.034], [2.158, 6.842, 23.61], [2.15, 10.722, 22.133], [5.618, 10.606, 16.016], [3.906, 6.885, 21.654], [3.9, 9.61, 21.852], [10.901, 6.881, 21.657], [9.153, 6.841, 23.612], [10.189, 5.914, 14.616], [7.696, 1.844, 19.403], [7.4, 1.632, 21.648], [5.653, 9.279, 23.66], [7.402, 8.133, 23.239], [5.545, 5.494, 20.04], [1.768, 3.475, 16.502], [10.902, 8.137, 23.236], [7.087, 8.709, 17.895], [11.234, 5.771, 17.92], [7.4, 2.884, 23.232], [9.154, 5.471, 22.139], [5.652, 6.839, 23.616], [4.144, 3.329, 18.294], [5.628, 0.906, 19.693], [1.166, 10.019, 12.361], [8.465, 7.589, 13.185], [-0.036, 1.788, 13.112], [8.196, 5.026, 12.672], [2.862, 8.489, 9.614], [3.903, 5.904, 17.85], [11.066, 1.316, 15.583], [3.956, 1.693, 15.703], [7.517, 0.708, 13.971], [2.257, 5.639, 14.139], [4.136, 3.619, 14.66], [2.642, 10.586, 14.441], [6.07, 5.464, 14.336], [9.144, 4.852, 16.951], [10.841, 10.652, 18.046], [5.79, 7.541, 15.694]]}, "run_times": ["melt and quench of 2 cells with the learned potential PET-MAD, 64 runs (160 atoms): 2,040 to 4,809 s each on 4 vCPUs (AMD EPYC, Intel Xeon).", "r²SCAN relaxation, 128 runs (160 atoms): 93 to 1,182 s each on 16 vCPUs (AMD EPYC, Intel Xeon).", "HSE06 single point, 4 runs (160 atoms): 399 to 710 s each on 16 vCPUs (AMD EPYC, Intel Xeon)."]}